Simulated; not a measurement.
{"formula": "V2Co9Pd", "space_group": "P4/mmm", "property": "plasma frequency and Fermi velocity", "method": {"name": "r²SCAN", "program": "The DFT code and BoltzTraP2 26.3.1", "known_error": "In our tests on 28 metals, its plasma frequencies missed the measured ones by 13% in the median and were mostly too high, most of all in the magnets Fe and FeSn, at 1.7 and 2.6 times the measured."}, "notes": ["BoltzTraP2 interpolated the bands from 355 irreducible k-points. The sums over the Fermi surface are at 300 K, without spin–orbit coupling. The plasma frequency is Drude's, unscreened. All electrons are taken to have one mean free path λ, which isn't calculated. Correlations that make electrons heavier are left out.", "These are the figures of the magnetic order that is given, and can change much with that order.", "The remaining notes are on the crystal's structure and ground state.", "r²SCAN puts the magnetic metals Cr, Fe and Co too low in energy beside many of their compounds, so one that has been made can seem unstable, most of all where that element is among its competing phases.", "r²SCAN can give a metal moments that are too large, or that the real one lacks, and can choose the wrong order."], "structure": {"cell": {"a": 3.582, "c": 10.648}, "sites": [["V", "2g", 0, 0, 0.3395], ["Co", "1c", 0.5, 0.5, 0], ["Co", "2e", 0, 0.5, 0.5], ["Co", "2h", 0.5, 0.5, 0.3376], ["Co", "4i", 0, 0.5, 0.173], ["Pd", "1a", 0, 0, 0]], "relaxed_in": "r²SCAN", "starting_structure": "a calculated one from the Alexandria database"}, "values": {"plasma_frequency_eV": 3.64, "rms_fermi_velocity_1e5_m_per_s": 2.58, "resistivity_times_mean_free_path_1e-16_ohm_m2": 11.2, "lowest_plasma_frequency_eV": 3.17, "highest_plasma_frequency_eV": 3.85, "resistivity_times_mean_free_path_along_best_axis_1e-16_ohm_m2": 9.9, "resistivity_times_mean_free_path_along_worst_axis_1e-16_ohm_m2": 15.2, "spin_polarisation_of_current_percent": -25}, "ground_state": {"method": "r²SCAN", "program": "dft", "energy_above_hull_meV_per_atom": 109, "magnetic_order": "ferrimagnetic"}, "notes_on_the_results": {"notes": ["The plasma frequency is 3.85 eV in the ab plane and 3.17 along c, with a root mean square of 3.64.", "The resistivity times λ is 9.90 × 10⁻¹⁶ Ω m² in the ab plane and 15.2 along c, with a harmonic mean of 11.2.", "The mean plasma frequency is 2.23 eV for the majority spin and 2.88 eV for the minority spin, which add in squares. In these sums the two spins have 0.08 and 0.78 states per eV and atom, with root-mean-square velocities of 5.08 and 2.14 × 10⁵ m/s. With one relaxation time, the current's spin polarisation is 25%, in favour of the minority spin."]}, "run_times": {"this_property": ["r²SCAN single point with band energies, 5 runs (12 atoms, 726 k-points, spin-polarised): from 46 s (bands at 164 k-points) to 76 s (bands at 355 k-points) on 16 vCPUs (Intel Xeon), summing to 5.4 min.", "BoltzTraP2, band interpolation and Boltzmann transport, 3 runs (12 atoms): from 7 s (28 bands, 60 irreducible k-points) to 10 s (28 bands, 355 irreducible k-points) on 4 vCPUs (AMD EPYC), summing to 25 s.", "Together these used 88 vCPU-minutes."]}}